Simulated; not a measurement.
{"formula": "BaRhPd2In4", "space_group": "R-3m", "property": "relaxed structure and formation energy", "method": {"name": "r²SCAN", "program": "dft", "known_error": "On alloys and other crystals with few anions or none in our tests, it missed measured formation enthalpies by 0.05 eV per atom and volumes by 1.5% on average. Its competing phases and elements may have used any of our builds. Put on one zero, their energies agreed within 0.13 meV per atom in nine of ten, but about one magnetic run in fifty ended in another state."}, "notes": ["A learned potential took the relaxation's first steps, and DFT finished it. No distortion of lower symmetry was looked for, except any that an order of spins or orbitals brings, so the crystal may be unstable against one.", "The hull is built from a list of measured and predicted phases of these elements, in the same method. Most of those were relaxed by a learned potential and then loosely by DFT, which in a few left the potential's cell as it was.", "In our tests the cohesive energies of 22 transition metals missed by 0.4 eV per atom on average, and a compound carries its elements' errors in proportion.", "The states at the Fermi level are averaged over about 0.1 eV.", "A label such as In1 counts that element's sites, in the structure's order.", "Our list of phases has no other structure of this formula, so none was compared."], "structure": {"cell": {"a": 4.542, "c": 31.228}, "sites": [["Ba", "3a", 0, 0, 0], ["Rh", "3b", 0, 0, 0.5], ["Pd", "6c", 0, 0, 0.2257], ["In", "6c", 0, 0, 0.1359], ["In", "6c", 0, 0, 0.4098]], "relaxed_in": "r²SCAN", "before_relaxation": {"source": "a calculated one from the Alexandria database", "space_group": "R-3m", "cell": {"a": 4.589, "c": 31.165}, "sites": [["Ba", "3a", 0, 0, 0], ["Rh", "3b", 0, 0, 0.5], ["Pd", "6c", 0, 0, 0.2268], ["In", "6c", 0, 0, 0.1353], ["In", "6c", 0, 0, 0.4086]]}}, "values": {"formation_energy_eV_per_atom": -0.581, "energy_above_hull_meV_per_atom": 38, "cohesive_energy_eV_per_atom": 3.74, "band_gap_eV": 0.0, "states_at_fermi_level_per_eV_per_atom": 0.4, "unenhanced_sommerfeld_coefficient_mJ_per_K2_per_mol_of_atoms": 0.94, "density_g_per_cm3": 8.15, "volume_Å3_per_atom": 23.24, "magnetic_order": "none", "dimensions_of_bonding": 3, "is_polar": false, "nearest_neighbours_Å": {"Pd–In": 2.77, "Rh–In": 2.79, "Ba–In": 3.55}, "neighbours": {"Ba": "6 In at 3.55 Å [octahedron, angles 80 to 100°]", "Rh": "8 In (6 at 2.79 and 2 at 2.82 Å) and 6 Pd at 3.20 Å", "Pd": "7 In (3 at 2.77 and 4 at 2.80 Å) and 3 Rh at 3.20 Å", "In1": "4 Pd (3 at 2.77 and 1 at 2.80 Å), 3 Rh at 2.79 Å and 6 In (3 at 3.21 and 3 at 3.25 Å)", "In2": "3 Pd at 2.80 Å, 1 Rh at 2.82 Å, 3 In at 3.21 Å and 3 Ba at 3.55 Å"}, "lowest_mixture_of_other_formulas": [{"formula": "BaPdIn2", "space_group": "Cmcm", "share_of_atoms": 0.383, "formation_energy_eV_per_atom": -0.685, "structure_is_from": "the Materials Project"}, {"formula": "Rh5In6", "space_group": "P-3m1", "share_of_atoms": 0.275, "formation_energy_eV_per_atom": -0.512, "structure_is_from": "our own calculations"}, {"formula": "BaPd3In2", "space_group": "P6mm", "share_of_atoms": 0.175, "formation_energy_eV_per_atom": -0.707, "structure_is_from": "our own calculations"}, {"formula": "Pd2In3", "space_group": "P-3m1", "share_of_atoms": 0.167, "formation_energy_eV_per_atom": -0.556, "structure_is_from": "the Materials Project"}], "energy_above_that_mixture_meV_per_atom": 38}, "notes_on_the_results": {"notes": ["The formation energy is relative to bcc Ba, fcc Rh, fcc Pd (ferromagnetic in r²SCAN, unlike the real metal; the moments lower that metal by about 10 meV per Pd atom) and tetragonal In.", "No lower state came from starting with parallel or opposed spins."]}, "run_times": {"relaxation_and_ground_state": ["The learned potential PET-MAD, first guess at the structure, which DFT may not use (8 atoms): 14 s on 4 vCPUs (AMD EPYC).", "r²SCAN single point, 7 runs (8 atoms): from 13 s (242 k-points, light settings) to 27 s (578 k-points) on 4 vCPUs (Intel Xeon), summing to 2.4 min.", "r²SCAN single point, 3 runs (16 atoms, spin-polarised, light settings): from 15 s to 37 s (both of those: 128 k-points) on 16 vCPUs, summing to 70 s.", "r²SCAN relaxation (8 atoms, 256 k-points, 5 steps): 18 s on 16 vCPUs (Intel Xeon).", "r²SCAN single point with band energies (8 atoms, 338 k-points, bands at 156 k-points): 19 s on 16 vCPUs (Intel Xeon).", "Together these used 39 vCPU-minutes."]}}